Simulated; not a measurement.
{"formula": "Nb", "space_group": "Im-3m", "property": "dilute substitutional solute", "of": {"solute": "Si"}, "method": {"name": "r²SCAN supercell, relaxed in a fixed cell and corrected for its strain", "program": "dft", "known_error": "In pure non-magnetic metals, plain r²SCAN missed 22 measured heats of solution by 0.13 eV on average and up to 0.5, 32 changes of volume by 0.6 Å³ and up to 3.8, with transition metals' the worst, and 18 bindings with a vacancy by 0.07 eV and up to 0.2, and all three heats at saturation were 0.3 to 0.7 eV too high."}, "notes": ["One atom of Si took the place of one of Nb in a supercell of 54 atoms that repeats every 9.9 Å, and the atoms were relaxed in the fixed cell.", "No site between the atoms was calculated. Each relaxation kept its starting symmetry, so a lower form with less would have been missed. Zero-point motion and the entropy of vibrations are left out."], "values": {"replaces": "Nb", "heat_of_solution_from_its_element_eV": -1.11, "heat_of_solution_at_saturation_eV": 0.85, "change_of_volume_Å3_per_solute_atom": -5.5, "strongest_binding_with_a_neighbouring_vacancy_eV": 0.53}, "structure": {"cell": {"a": 3.302}, "sites": [["Nb", "2a", 0, 0, 0]], "relaxed_in": "r²SCAN", "starting_structure": "a measured one from the Crystallography Open Database"}, "ground_state": {"method": "r²SCAN", "program": "dft", "energy_above_hull_meV_per_atom": 0, "magnetic_order": "none"}, "notes_on_the_results": {"notes": ["Its heat of solution is −1.11 eV, counted from Si (space group Fd-3m), so dissolving it gives off heat. At saturation the heat is 0.85 eV, with a chemical potential, counted from the element at 0 K, of −1.97 eV for Si, in equilibrium with solid Nb₅Si₃ from the Materials Project. The higher that is, the less dissolves.", "Relaxing moves the nearest atoms: 14 Nb by 0.04 Å inwards on average. By the cell's stress and the host's bulk modulus, each atom of Si would shrink the crystal by 5.5 Å³, or 31% of a mean atom's volume. For the fixed cell's strain, 0.01 eV has been taken off its energy there. No moment was put on the solute.", "Its binding energy with a vacancy of Nb at 3.30 Å is 0.53 eV, so they attract. There the Si moves 0.16 Å away from the empty site. With other neighbours it is 0.37 eV for Nb at 2.86 Å. Each is counted from the solute and the vacancy in cells of their own, with every cell corrected for its strain."]}, "run_times": {"this_property": ["Choice of a supercell: 4 s on 16 vCPUs (AMD EPYC).", "r²SCAN single point, 3 runs (1 atom, 6,912 k-points): 3 to 5 s each on 4 vCPUs (AMD EPYC), summing to 12 s.", "r²SCAN single point, 8 runs: from 21 s (54 atoms, 3×3×3 k-mesh, spin-polarised) to 93 s (53 atoms, 128 k-points) on 16 vCPUs (AMD EPYC), summing to 6.8 min.", "r²SCAN relaxation in a fixed cell, 8 runs (3×3×3 k-mesh): from 16 s (54 atoms, 5 steps) to 1.7 min (53 atoms, 7 steps) on 16 vCPUs, summing to 5.2 min.", "Together these used 3.2 vCPU-hours.", "Its runs, timed or not, include those on the perfect crystal, but not any shared ones behind its elements' energies and its competing phases."]}}